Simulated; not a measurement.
{"formula": "Sr2LaF7", "space_group": "R3m", "property": "relaxed structure and formation energy", "method": {"name": "r²SCAN", "program": "dft", "known_error": "On oxides and halides in our tests, it missed measured formation enthalpies by 0.07 eV per atom and volumes by 1% on average. Its competing phases and elements may have used any of our builds. Put on one zero, their energies agreed within 0.13 meV per atom in nine of ten, but about one magnetic run in fifty ended in another state."}, "notes": ["A learned potential took the relaxation's first steps, and DFT finished it. No distortion of lower symmetry was looked for, except any that an order of spins or orbitals brings, so the crystal may be unstable against one.", "The hull is built from a list of measured and predicted phases of these elements, in the same method. Most of those were relaxed by a learned potential and then loosely by DFT, which in a few left the potential's cell as it was.", "A label such as Sr1 counts that element's sites, in the structure's order.", "The formation energy is relative to fcc Sr (ferromagnetic in r²SCAN, unlike the real metal; the moments lower that metal by about 8 meV per Sr atom), double hcp La and F₂ molecules.", "The gap of a halide in r²SCAN is typically 25 to 35% too narrow, by our tests."], "values": {"formation_energy_eV_per_atom": -4.28, "energy_above_hull_meV_per_atom": 68, "cohesive_energy_eV_per_atom": 5.65, "band_gap_eV": 5.86, "gap_is_direct": false, "least_direct_gap_eV": 5.89, "density_g_per_cm3": 4.9, "volume_Å3_per_atom": 15.16, "magnetic_order": "none", "dimensions_of_bonding": 3, "is_polar": true, "nearest_neighbours_Å": {"La–F": 2.36, "Sr–F": 2.37, "F–F": 2.44}, "neighbours": {"Sr1, Sr2 and Sr4": "8 F at 2.37 to 2.56 Å [SrF₈ cube]", "Sr3": "7 F (1 at 2.46, 3 at 2.50 and 3 at 2.51 Å)", "La1": "11 F at 2.36 to 2.67 Å", "La2": "10 F at 2.37 to 2.69 Å [3 more F at 3.47 Å]", "F1, F2, F6, F9 and F10": "4 Sr at 2.46 to 2.56 Å", "F3 and F14": "1 Sr at 2.37 to 2.38 Å and 3 La at 2.62 to 2.65 Å", "F4": "1 F at 2.44 Å and 4 La (1 at 2.48 and 3 at 2.69 Å)", "F5": "3 Sr at 2.53 Å and 1 La at 2.67 Å", "F7": "1 La at 2.52 Å and 3 Sr at 2.56 Å", "F8 and F12": "3 La at 2.36 to 2.37 Å", "F11": "3 Sr at 2.49 Å", "F13": "1 F at 2.46 Å and 3 La at 2.67 Å"}, "lowest_mixture_of_other_formulas": [{"formula": "SrF2", "space_group": "Fm-3m", "share_of_atoms": 0.6, "formation_energy_eV_per_atom": -4.24, "structure_is_from": "the Materials Project"}, {"formula": "LaF3", "space_group": "P-3c1", "share_of_atoms": 0.4, "formation_energy_eV_per_atom": -4.508, "structure_is_from": "the Materials Project"}], "energy_above_that_mixture_meV_per_atom": 68}, "structure": {"cell": {"a": 4.084, "c": 62.97}, "sites": [["Sr", "3a", 0, 0, 0], ["Sr", "3a", 0, 0, 0.1606], ["Sr", "3a", 0, 0, 0.4399], ["Sr", "3a", 0, 0, 0.7201], ["La", "3a", 0, 0, 0.2764], ["La", "3a", 0, 0, 0.5496], ["F", "3a", 0, 0, 0.0406], ["F", "3a", 0, 0, 0.1201], ["F", "3a", 0, 0, 0.1983], ["F", "3a", 0, 0, 0.237], ["F", "3a", 0, 0, 0.3187], ["F", "3a", 0, 0, 0.4008], ["F", "3a", 0, 0, 0.5097], ["F", "3a", 0, 0, 0.6089], ["F", "3a", 0, 0, 0.6805], ["F", "3a", 0, 0, 0.76], ["F", "3a", 0, 0, 0.8143], ["F", "3a", 0, 0, 0.8793], ["F", "3a", 0, 0, 0.9233], ["F", "3a", 0, 0, 0.9624]], "relaxed_in": "r²SCAN", "before_relaxation": {"source": "a calculated one from the Alexandria database", "space_group": "Cm", "cell": {"a": 7.116, "b": 4.125, "c": 21.499, "beta": 95.82}, "sites": [["Sr", "2a", 0, 0, 0], ["Sr", "2a", 0.1477, 0, 0.4837], ["Sr", "2a", 0.4313, 0, 0.3185], ["Sr", "2a", 0.716, 0, 0.1597], ["La", "2a", 0.2794, 0, 0.83], ["La", "2a", 0.5318, 0, 0.6489], ["F", "2a", 0.0382, 0, 0.1226], ["F", "2a", 0.111, 0, 0.3618], ["F", "2a", 0.1828, 0, 0.5966], ["F", "2a", 0.2434, 0, 0.7127], ["F", "2a", 0.3204, 0, 0.9577], ["F", "2a", 0.3957, 0, 0.203], ["F", "2a", 0.4958, 0, 0.5319], ["F", "2a", 0.6143, 0, 0.83], ["F", "2a", 0.6796, 0, 0.0428], ["F", "2a", 0.7531, 0, 0.2801], ["F", "2a", 0.8027, 0, 0.4474], ["F", "2a", 0.8654, 0, 0.6409], ["F", "2a", 0.9342, 0, 0.773], ["F", "2a", 0.9654, 0, 0.8887]]}}, "notes_on_the_results": {"notes": ["The crystal's relaxation began in space group Cm with 20 atoms in the primitive cell, and ended within 0.03 Å of the higher symmetry of space group R3m.", "Through its 7 to 8 F, each Sr shares edges with 6 to 12 Sr and 0 to 3 La, and corners with 0 to 3 Sr. Through its 11 F, La1 shares faces with 6 La, edges with 3 Sr, and corners with 3 La. Through its 10 F, La2 shares faces with 6 La, edges with 3 Sr, and corners with 3 La.", "No other structure of this formula was found to lie lower.", "No moments survive from a start with parallel spins.", "The band gap is indirect, from a point near k = (0.33, 0, 1.33) to a point near k = (0.33, 0.33, 0). The least direct gap lies at a point near k = (0.22, 0.22, 1.5). Here k is in the reciprocal axes of the conventional cell."]}, "run_times": {"relaxation_and_ground_state": ["The learned potential PET-MAD, first guess at the structure, which DFT may not use (20 atoms): 17 s on 4 vCPUs (AMD EPYC).", "r²SCAN single point (20 atoms, 36 k-points, spin-polarised): 27 s on 4 vCPUs (AMD EPYC).", "r²SCAN relaxation, 2 runs (20 atoms): 17 s (36 k-points, 9 steps) and 18 s (144 k-points, 2 steps) on 16 vCPUs (AMD EPYC).", "r²SCAN single point with band energies, 2 runs (20 atoms, 36 k-points): 18 s (bands at 77 k-points) and 22 s (bands at 57 k-points) on 16 vCPUs (AMD EPYC).", "Together these used 23 vCPU-minutes."]}}